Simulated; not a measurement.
{"subject": "A step of wet etching: the Si–N bond of Si(NH₂)₃–NH₂, attacked in water by H₃O⁺ (hydrolysis), with 2 further water molecules", "context": "The cluster is a free molecule that stands for one site of silicon nitride, with no lattice to hold it. The etchant is met in acid baths. Clusters and etchants are crossed systematically, so this needn't be a workable etch, and one step's rate isn't a film's etch rate.", "cluster_smiles": "N[Si:1](N)(N)[NH2:2]", "etchant_smiles": "[OH3+:3]", "numbered_atoms": "1 is the centre, 2 leaves it, and 3 or an atom like it attacks. Protons on N, O, S and halogens are free to move, so the names are of the starting forms.", "total_charge": 1, "method": {"search": "A learned potential (OrbMol-v2), with a correction for the solvent that we fitted to DFT, searched at random for the complexes, intermediates and saddles, with protons passing directly or by way of the other molecules. It kept only paths on which the named etchant breaks the named bond, though a water may bind the centre too, and which leave the cluster's other bonds whole. So an attack by another of the molecules, on another bond or on a capping group may be faster. Most of that search ran on a quicker network that we taught to copy the potential, which then refined the lowest. All structures are closed shells, so no path by way of radicals, or of the solid's own electrons and holes, was searched.", "structures_and_vibrations": "B3LYP-D4 in PySCF, in a C-PCM continuum of water with SMD's radii (but at least 2 Å for metals), then converged the lowest candidates, followed each saddle downhill to both its ends by relaxations in short steps, and gave the vibrations, by differences of its forces. Its basis is def2-SVP on H to F, and def2-TZVP on heavier atoms without the main groups' f functions, with diffuse functions on N, chalcogens and halogens. Every structure, vibration and energy here is from DFT or beyond. ", "energies": "Final energies are single points by PySCF, in the def2-TZVPD basis with density fitting, in SMD's continuum of water at 25 °C, with SMD18's radii for Br and I and at least 2 Å for each metal. Elements past Kr have def2's scalar-relativistic core potentials, and there is no other relativity, no spin–orbit coupling and no counterpoise correction. The second continuum is C-PCM, with 1.2 times the van der Waals radii (1.32 Å for H, and at least 2.4 Å for metals) and no surface tensions. The values in a vacuum are on the same structures. There most ions with two or more negative charges don't bind their last electrons, which only the basis holds in. CCSD(T) is a composite estimate of its basis limit in a vacuum, with ωB97M-V's solvation energy added: Hartree–Fock in quadruple zeta, MP2's correlation extrapolated from triple and quadruple zeta (both by PySCF), and Psi4's DLPNO-CCSD(T) less its local MP2 in triple zeta, with its normal cut-offs, but for a tight one on pairs and looser ones on triples. The bases are jun-cc-pV(n+d)Z for H, B to F and Al to Cl, cc-pwCVnZ for the d block, and aug-cc-pwCVnZ less its highest diffuse shell for the heavier p block, with core potentials from Cu on. The d block's outer cores and the heavier p block's d shells are correlated, and other cores are frozen. On 14 small reactions of ours, the local approximation was 0.014 eV (0.6% of their mean size) from canonical CCSD(T) on average, and at most 0.04 eV (3%), and bound every complex a little too weakly.", "charges_and_bond_orders": "Charges, Wiberg's bond orders (both in intrinsic atomic orbitals) and frontier levels are ωB97M-V's in SMD. Atoms are numbered by their lines in that point's own structure, and angles are in degrees.", "free_energies": "A free energy adds to each method's energy the zero-point and thermal terms of a rigid rotor and harmonic oscillator, with Grimme's free-rotor entropy for soft modes, at 1 mol/L. Each state is the lowest arrangement that was found for it, with no symmetry number or entropy of conformers, so values are for one bond. Changes of conformer and of hydrogen bonds, the moves of protons away from an intermediate's centre or within the reactants' and products' complexes, and a metal's uptake of water are all taken to be fast.", "barriers_and_rates": "The barrier is the largest rise in free energy along the path, from the separate reactants, their complex, or any intermediate that is reached before that rise's top. B3LYP-D4, with estimated thermal terms, judges which minima off the path are so reached. But where such a minimum seemed deep enough to raise the barrier, and its way in lay within about 30 kJ/mol of that top, ωB97M-V at 25 °C settles it for all methods. Every method's barrier is along the path that is lowest by ωB97M-V, which needn't be its own lowest. Rates are Eyring's, with no tunnelling or recrossing. The continuum is that of pure water at 25 °C at every temperature, which is a rough stand-in for a hot or concentrated bath, and its own entropy is counted in the energy. Bringing molecules together costs a gas's entropy here, so a barrier from the separate reactants probably grows too fast with temperature, by roughly 15 kJ/mol in 100 K, and these rates give no reliable activation energy."}, "known_errors": "These calculations missed their check against measurements, in every method. On 31 measured rates of molecules in water, ωB97M-V's barriers are 13 kJ/mol (17%) off on average, which is over a hundredfold in rate. It orders 49 of 53 clearly different pairs of molecules' rates rightly, but its differences are about as far off as the measured ones are large. Against 19 etch rates of Si, Ge and their compounds, each taken as one site's barrier, it's 27 kJ/mol (30%) off, and orders only 16 of 21 clear pairs rightly, so it doesn't predict selectivities. Its 22 activation energies are 30 kJ/mol (51%) too low on average. No molecule tested an oxidation, fluoride's attack on Si, or any bond of Si or Ge but Si–O, and nothing tested HfO₂, ZrO₂, a low-k film or any III–V compound but AlN. For Si–N bonds, ωB97M-V's barriers are 38 kJ/mol (40%) too low on average against six etch rates of silicon nitride, and they wrongly make it faster than silica in dilute HF. Water's own path also runs in such a bath, so a barrier above water's doesn't mean that this etchant slows the step. In our own tests, three new searches in place of the one, with an earlier and less thorough way of following them up, moved 102 barriers by 4 kJ/mol (6%) on average, 13 of them by over 10, and by at most 26. Converging and vibrating the structures again in a triple-zeta basis on every atom moved 21 smaller cases' barriers by 1.2 kJ/mol (1.4%) on average, and by at most 4. The forces leave out the grid's response. Adding it, on a finer grid, moved 34 structures' free energies by 0.3 kJ/mol on average (0.4% of a typical barrier), and by at most 3.", "separate_reactants": {"about": "The zero of every level is the cluster alone at 1 mol/L, and the etchant together with its waters at 1 mol/L, each in the continuum.", "cluster": {"centre": "Si2", "centre's_charge": 1.73, "centre's_neighbours": [{"atoms": "Si2–N5", "group": "NH₂, which leaves", "length_ang": 1.724, "bond_order": 0.8, "charge": -1.06, "hydrogen_bonds_accepted": 0}, {"atoms": "Si2–N1", "group": "NH₂", "length_ang": 1.724, "bond_order": 0.8, "charge": -1.06, "hydrogen_bonds_accepted": 0, "angle_from_the_leaving_atom": 103}, {"atoms": "Si2–N3", "group": "NH₂", "length_ang": 1.724, "bond_order": 0.8, "charge": -1.06, "hydrogen_bonds_accepted": 0, "angle_from_the_leaving_atom": 103}, {"atoms": "Si2–N4", "group": "NH₂", "length_ang": 1.724, "bond_order": 0.8, "charge": -1.06, "hydrogen_bonds_accepted": 0, "angle_from_the_leaving_atom": 123}], "highest_filled_eV": -9.204, "lowest_empty_eV": 0.841}, "etchant_with_its_waters": {"molecules": "H₃O⁺ + 2 H₂O", "highest_filled_eV": -12.399}}, "mechanism": "associative: the centre takes a new group, and the bond breaks afterwards", "lowest_path_found": [{"point": "the reactants' complex", "molecules": "SiH₉N₄⁺ + 3 H₂O", "free_energy_at_25_C_kJ_per_mol": {"ωB97M-V": -34.4, "PBE0-D3(BJ)": -42.2, "r²SCAN-D4": -37.8, "LC-ωPBE-D3(BJ)": -37.9, "CCSD(T)": -34.8, "ωB97M-V in C-PCM": -38.2}, "energy_without_thermal_terms_by_ωB97M-V_kJ_per_mol": -97.6, "centre": "Si2", "centre's_charge": 1.79, "centre's_neighbours": [{"atoms": "Si2–N5", "group": "NH₃, which leaves", "length_ang": 1.846, "bond_order": 0.55, "charge": -0.79, "hydrogen_bonds_accepted": 0}, {"atoms": "Si2–N1", "group": "NH₂", "length_ang": 1.719, "bond_order": 0.8, "charge": -1.02, "hydrogen_bonds_accepted": 1, "angle_from_the_leaving_atom": 100}, {"atoms": "Si2–N3", "group": "NH₂", "length_ang": 1.695, "bond_order": 0.86, "charge": -1.03, "hydrogen_bonds_accepted": 1, "angle_from_the_leaving_atom": 111}, {"atoms": "Si2–N4", "group": "NH₂", "length_ang": 1.692, "bond_order": 0.88, "charge": -1.04, "hydrogen_bonds_accepted": 0, "angle_from_the_leaving_atom": 101}]}, {"point": "saddle 1", "what": "Between the two ends of its descents, Si2–O8 forms.", "unstable_mode_per_cm": "120i", "that_mode_mostly_changes": ["Si2–O8"], "free_energy_at_25_C_kJ_per_mol": {"ωB97M-V": -22.3, "PBE0-D3(BJ)": -21.7, "r²SCAN-D4": -21.7, "LC-ωPBE-D3(BJ)": -22.4, "CCSD(T)": -18.8, "ωB97M-V in C-PCM": -31.0}, "energy_without_thermal_terms_by_ωB97M-V_kJ_per_mol": -85.4, "centre": "Si2", "centre's_charge": 1.75, "centre's_neighbours": [{"atoms": "Si2–N5", "group": "NH₂, which leaves", "length_ang": 1.698, "bond_order": 0.87, "charge": -1.04, "hydrogen_bonds_accepted": 0}, {"atoms": "Si2–N1", "group": "NH₂", "length_ang": 1.727, "bond_order": 0.79, "charge": -1.01, "hydrogen_bonds_accepted": 1, "angle_from_the_leaving_atom": 124}, {"atoms": "Si2–N3", "group": "NH₃", "length_ang": 1.911, "bond_order": 0.48, "charge": -0.77, "hydrogen_bonds_accepted": 0, "angle_from_the_leaving_atom": 94}, {"atoms": "Si2–N4", "group": "NH₂", "length_ang": 1.706, "bond_order": 0.82, "charge": -1.06, "hydrogen_bonds_accepted": 0, "angle_from_the_leaving_atom": 117}, {"atoms": "Si2–O8", "group": "OH₂", "length_ang": 2.367, "bond_order": 0.18, "charge": -0.75, "hydrogen_bonds_accepted": 0, "angle_from_the_leaving_atom": 83}]}, {"point": "intermediate 1", "what": "an adduct", "molecules": "SiH₁₁N₄O⁺ + 2 H₂O", "free_energy_at_25_C_kJ_per_mol": {"ωB97M-V": -33.1, "PBE0-D3(BJ)": -35.3, "r²SCAN-D4": -37.3, "LC-ωPBE-D3(BJ)": -36.3, "CCSD(T)": -31.9, "ωB97M-V in C-PCM": -39.2}, "energy_without_thermal_terms_by_ωB97M-V_kJ_per_mol": -103.4, "note": "It's the same molecule as intermediate 3, but for its conformer and any protons away from the centre, with a like group named as the one that leaves. So no saddle need be crossed between them.", "centre": "Si2", "centre's_charge": 1.72, "centre's_neighbours": [{"atoms": "Si2–N5", "group": "NH₂, which leaves", "length_ang": 1.721, "bond_order": 0.81, "charge": -1.05, "hydrogen_bonds_accepted": 0}, {"atoms": "Si2–N1", "group": "NH₂", "length_ang": 1.755, "bond_order": 0.72, "charge": -1.01, "hydrogen_bonds_accepted": 1, "angle_from_the_leaving_atom": 116}, {"atoms": "Si2–N3", "group": "NH₃", "length_ang": 1.962, "bond_order": 0.45, "charge": -0.76, "hydrogen_bonds_accepted": 0, "angle_from_the_leaving_atom": 91}, {"atoms": "Si2–N4", "group": "NH₂", "length_ang": 1.72, "bond_order": 0.81, "charge": -1.05, "hydrogen_bonds_accepted": 0, "angle_from_the_leaving_atom": 124}, {"atoms": "Si2–O8", "group": "OH₂", "length_ang": 1.944, "bond_order": 0.38, "charge": -0.7, "hydrogen_bonds_accepted": 0, "angle_from_the_leaving_atom": 90}]}, {"point": "saddle 2", "what": "Between the two ends of its descents, H18 moves from O6 to O8, H20 moves from O7 to O6 and H22 moves from O8 to N5.", "unstable_mode_per_cm": "601i", "that_mode_mostly_changes": ["O8–H18", "O6–H18"], "free_energy_at_25_C_kJ_per_mol": {"ωB97M-V": -19.9, "PBE0-D3(BJ)": -30.4, "r²SCAN-D4": -37.5, "LC-ωPBE-D3(BJ)": -26.8, "CCSD(T)": -16.0, "ωB97M-V in C-PCM": -26.2}, "energy_without_thermal_terms_by_ωB97M-V_kJ_per_mol": -79.6, "centre": "Si2", "centre's_charge": 1.72, "centre's_neighbours": [{"atoms": "Si2–N5", "group": "NH₂, which leaves", "length_ang": 1.788, "bond_order": 0.66, "charge": -0.98, "hydrogen_bonds_accepted": 1}, {"atoms": "Si2–N1", "group": "NH₂", "length_ang": 1.73, "bond_order": 0.79, "charge": -1.05, "hydrogen_bonds_accepted": 0, "angle_from_the_leaving_atom": 115}, {"atoms": "Si2–N3", "group": "NH₃", "length_ang": 2.049, "bond_order": 0.39, "charge": -0.77, "hydrogen_bonds_accepted": 0, "angle_from_the_leaving_atom": 88}, {"atoms": "Si2–N4", "group": "NH₂", "length_ang": 1.726, "bond_order": 0.81, "charge": -1.05, "hydrogen_bonds_accepted": 0, "angle_from_the_leaving_atom": 120}, {"atoms": "Si2–O7", "group": "OH", "length_ang": 1.786, "bond_order": 0.53, "charge": -0.86, "hydrogen_bonds_accepted": 1, "angle_from_the_leaving_atom": 90}], "other_changing_bonds": [{"atoms": "N5–H22", "length_ang": 1.572, "bond_order": 0.23}, {"atoms": "O6–H18", "length_ang": 1.158, "bond_order": 0.47}, {"atoms": "O6–H20", "length_ang": 1.048, "bond_order": 0.62}, {"atoms": "O7–H20", "length_ang": 1.482, "bond_order": 0.22}, {"atoms": "O8–H18", "length_ang": 1.271, "bond_order": 0.37}, {"atoms": "O8–H22", "length_ang": 1.057, "bond_order": 0.62}], "other_imaginary_modes_counted_as_real_per_cm": ["14i"]}, {"point": "intermediate 2", "what": "an adduct", "molecules": "SiH₁₁N₄O⁺ + 2 H₂O", "free_energy_at_25_C_kJ_per_mol": {"ωB97M-V": -103.6, "PBE0-D3(BJ)": -105.9, "r²SCAN-D4": -109.0, "LC-ωPBE-D3(BJ)": -107.7, "CCSD(T)": -106.3, "ωB97M-V in C-PCM": -109.5}, "energy_without_thermal_terms_by_ωB97M-V_kJ_per_mol": -180.1, "note": "It's the same molecule as intermediate 4, but for its conformer and any protons away from the centre, with a like group named as the one that leaves. So no saddle need be crossed between them.", "centre": "Si2", "centre's_charge": 1.75, "centre's_neighbours": [{"atoms": "Si2–N5", "group": "NH₃, which leaves", "length_ang": 1.989, "bond_order": 0.43, "charge": -0.76, "hydrogen_bonds_accepted": 0}, {"atoms": "Si2–N1", "group": "NH₃", "length_ang": 1.972, "bond_order": 0.44, "charge": -0.76, "hydrogen_bonds_accepted": 0, "angle_from_the_leaving_atom": 180}, {"atoms": "Si2–N3", "group": "NH₂", "length_ang": 1.751, "bond_order": 0.74, "charge": -1.01, "hydrogen_bonds_accepted": 1, "angle_from_the_leaving_atom": 89}, {"atoms": "Si2–N4", "group": "NH₂", "length_ang": 1.712, "bond_order": 0.84, "charge": -1.04, "hydrogen_bonds_accepted": 0, "angle_from_the_leaving_atom": 90}, {"atoms": "Si2–O7", "group": "OH", "length_ang": 1.664, "bond_order": 0.72, "charge": -0.95, "hydrogen_bonds_accepted": 0, "angle_from_the_leaving_atom": 92}]}, {"point": "saddle 3", "what": "Between the two ends of its descents, Si2–N5 breaks.", "unstable_mode_per_cm": "103i", "that_mode_mostly_changes": ["Si2–N5"], "free_energy_at_25_C_kJ_per_mol": {"ωB97M-V": -69.0, "PBE0-D3(BJ)": -69.6, "r²SCAN-D4": -71.1, "LC-ωPBE-D3(BJ)": -68.7, "CCSD(T)": -66.9, "ωB97M-V in C-PCM": -79.1}, "energy_without_thermal_terms_by_ωB97M-V_kJ_per_mol": -129.4, "centre": "Si2", "centre's_charge": 1.81, "centre's_neighbours": [{"atoms": "Si2–N5", "group": "NH₃, which leaves", "length_ang": 2.736, "bond_order": 0.13, "charge": -0.84, "hydrogen_bonds_accepted": 0}, {"atoms": "Si2–N1", "group": "NH₃", "length_ang": 1.863, "bond_order": 0.53, "charge": -0.79, "hydrogen_bonds_accepted": 0, "angle_from_the_leaving_atom": 172}, {"atoms": "Si2–N3", "group": "NH₂", "length_ang": 1.713, "bond_order": 0.82, "charge": -1.01, "hydrogen_bonds_accepted": 1, "angle_from_the_leaving_atom": 81}, {"atoms": "Si2–N4", "group": "NH₂", "length_ang": 1.693, "bond_order": 0.84, "charge": -1.06, "hydrogen_bonds_accepted": 0, "angle_from_the_leaving_atom": 85}, {"atoms": "Si2–O7", "group": "OH", "length_ang": 1.641, "bond_order": 0.78, "charge": -0.9, "hydrogen_bonds_accepted": 0, "angle_from_the_leaving_atom": 79}]}, {"point": "the products' complex", "molecules": "SiH₁₀N₃O₂⁺ + NH₃ + H₂O", "free_energy_at_25_C_kJ_per_mol": {"ωB97M-V": -151.7, "PBE0-D3(BJ)": -152.0, "r²SCAN-D4": -159.6, "LC-ωPBE-D3(BJ)": -156.0, "CCSD(T)": -155.4, "ωB97M-V in C-PCM": -159.0}, "energy_without_thermal_terms_by_ωB97M-V_kJ_per_mol": -220.4, "centre": "Si2", "centre's_charge": 1.79, "centre's_neighbours": [{"atoms": "Si2–N5", "group": "NH₃, which leaves", "length_ang": 3.871, "bond_order": 0, "charge": -0.82, "hydrogen_bonds_accepted": 1}, {"atoms": "Si2–N1", "group": "NH₂", "length_ang": 1.71, "bond_order": 0.83, "charge": -1.05, "hydrogen_bonds_accepted": 0}, {"atoms": "Si2–N3", "group": "NH₃", "length_ang": 1.971, "bond_order": 0.44, "charge": -0.76, "hydrogen_bonds_accepted": 0}, {"atoms": "Si2–N4", "group": "NH₃", "length_ang": 1.966, "bond_order": 0.44, "charge": -0.76, "hydrogen_bonds_accepted": 0}, {"atoms": "Si2–O7", "group": "OH", "length_ang": 1.674, "bond_order": 0.7, "charge": -0.92, "hydrogen_bonds_accepted": 0}, {"atoms": "Si2–O8", "group": "OH", "length_ang": 1.656, "bond_order": 0.72, "charge": -0.92, "hydrogen_bonds_accepted": 1}], "imaginary_modes_counted_as_real_per_cm": ["15i"]}], "barrier": {"at_25_C_kJ_per_mol": {"ωB97M-V": 34.6, "PBE0-D3(BJ)": 36.3, "r²SCAN-D4": 37.9, "LC-ωPBE-D3(BJ)": 39.0, "CCSD(T)": 39.3, "ωB97M-V in C-PCM": 30.4}, "range_over_the_methods_kJ_per_mol": 8.9, "that_range_as_percent_of_ωB97M-V's_barrier": 26, "by_ωB97M-V_it_runs": "from intermediate 2 to saddle 3", "its_parts_by_ωB97M-V_kJ_per_mol": {"energy_in_a_vacuum": 31.0, "the_continuum": 19.7, "zero_point_energy": -12.1, "thermal_enthalpy": 2.8, "minus_T_times_entropy": -6.9}, "the_same_rise_by_the_structures'_B3LYP-D4_kJ_per_mol": 26.6}, "rates": [{"celsius": 25, "barrier_by_ωB97M-V_kJ_per_mol": 34.6, "log10_of_the_rate_per_second_with_1_mol_per_L_of_etchant": {"ωB97M-V": 6.7, "PBE0-D3(BJ)": 6.4, "r²SCAN-D4": 6.2, "LC-ωPBE-D3(BJ)": 6.0, "CCSD(T)": 5.9, "ωB97M-V in C-PCM": 7.5}}, {"celsius": 80, "barrier_by_ωB97M-V_kJ_per_mol": 33.6, "log10_of_the_rate_per_second_with_1_mol_per_L_of_etchant": {"ωB97M-V": 7.9, "PBE0-D3(BJ)": 7.6, "r²SCAN-D4": 7.4, "LC-ωPBE-D3(BJ)": 7.2, "CCSD(T)": 7.2, "ωB97M-V in C-PCM": 8.5}}, {"celsius": 160, "barrier_by_ωB97M-V_kJ_per_mol": 32.2, "log10_of_the_rate_per_second_with_1_mol_per_L_of_etchant": {"ωB97M-V": 9.1, "PBE0-D3(BJ)": 8.9, "r²SCAN-D4": 8.7, "LC-ωPBE-D3(BJ)": 8.5, "CCSD(T)": 8.5, "ωB97M-V in C-PCM": 9.6}}], "another_path": {"mechanism": "associative: the centre takes a new group, and the bond breaks afterwards", "points": ["the reactants' complex", {"point": "saddle 4", "what": "Between the two ends of its descents, Si2–O6 forms.", "unstable_mode_per_cm": "121i", "that_mode_mostly_changes": ["Si2–O6"], "free_energy_at_25_C_kJ_per_mol": {"ωB97M-V": -20.9, "PBE0-D3(BJ)": -20.5, "r²SCAN-D4": -20.5, "LC-ωPBE-D3(BJ)": -21.2, "CCSD(T)": -17.4, "ωB97M-V in C-PCM": -29.6}, "energy_without_thermal_terms_by_ωB97M-V_kJ_per_mol": -84.9, "centre": "Si2", "centre's_charge": 1.75, "centre's_neighbours": [{"atoms": "Si2–N5", "group": "NH₃, which leaves", "length_ang": 1.912, "bond_order": 0.49, "charge": -0.77, "hydrogen_bonds_accepted": 0}, {"atoms": "Si2–N1", "group": "NH₂", "length_ang": 1.706, "bond_order": 0.82, "charge": -1.06, "hydrogen_bonds_accepted": 0, "angle_from_the_leaving_atom": 100}, {"atoms": "Si2–N3", "group": "NH₂", "length_ang": 1.727, "bond_order": 0.79, "charge": -1.01, "hydrogen_bonds_accepted": 1, "angle_from_the_leaving_atom": 95}, {"atoms": "Si2–N4", "group": "NH₂", "length_ang": 1.699, "bond_order": 0.87, "charge": -1.04, "hydrogen_bonds_accepted": 0, "angle_from_the_leaving_atom": 94}, {"atoms": "Si2–O6", "group": "OH₂", "length_ang": 2.37, "bond_order": 0.18, "charge": -0.75, "hydrogen_bonds_accepted": 0, "angle_from_the_leaving_atom": 171}]}, {"point": "intermediate 3", "what": "an adduct", "molecules": "SiH₁₁N₄O⁺ + 2 H₂O", "free_energy_at_25_C_kJ_per_mol": {"ωB97M-V": -33.4, "PBE0-D3(BJ)": -35.5, "r²SCAN-D4": -37.5, "LC-ωPBE-D3(BJ)": -36.7, "CCSD(T)": -32.1, "ωB97M-V in C-PCM": -39.3}, "energy_without_thermal_terms_by_ωB97M-V_kJ_per_mol": -103.7, "note": "It's the same molecule as intermediate 1, but for its conformer and any protons away from the centre, with a like group named as the one that leaves. So no saddle need be crossed between them.", "centre": "Si2", "centre's_charge": 1.72, "centre's_neighbours": [{"atoms": "Si2–N5", "group": "NH₃, which leaves", "length_ang": 1.961, "bond_order": 0.45, "charge": -0.76, "hydrogen_bonds_accepted": 0}, {"atoms": "Si2–N1", "group": "NH₂", "length_ang": 1.72, "bond_order": 0.82, "charge": -1.05, "hydrogen_bonds_accepted": 0, "angle_from_the_leaving_atom": 91}, {"atoms": "Si2–N3", "group": "NH₂", "length_ang": 1.72, "bond_order": 0.81, "charge": -1.05, "hydrogen_bonds_accepted": 0, "angle_from_the_leaving_atom": 91}, {"atoms": "Si2–N4", "group": "NH₂", "length_ang": 1.755, "bond_order": 0.72, "charge": -1.01, "hydrogen_bonds_accepted": 1, "angle_from_the_leaving_atom": 92}, {"atoms": "Si2–O7", "group": "OH₂", "length_ang": 1.946, "bond_order": 0.38, "charge": -0.7, "hydrogen_bonds_accepted": 0, "angle_from_the_leaving_atom": 179}]}, {"point": "saddle 5", "what": "Between the two ends of its descents, H17 moves from O6 to O8, H21 moves from O7 to N4 and H23 moves from O8 to O7.", "unstable_mode_per_cm": "626i", "that_mode_mostly_changes": ["O7–H23", "O8–H23"], "free_energy_at_25_C_kJ_per_mol": {"ωB97M-V": -16.7, "PBE0-D3(BJ)": -27.2, "r²SCAN-D4": -34.2, "LC-ωPBE-D3(BJ)": -23.5, "CCSD(T)": -12.5, "ωB97M-V in C-PCM": -22.9}, "energy_without_thermal_terms_by_ωB97M-V_kJ_per_mol": -80.4, "centre": "Si2", "centre's_charge": 1.72, "centre's_neighbours": [{"atoms": "Si2–N5", "group": "NH₃, which leaves", "length_ang": 2.051, "bond_order": 0.39, "charge": -0.77, "hydrogen_bonds_accepted": 0}, {"atoms": "Si2–N1", "group": "NH₂", "length_ang": 1.728, "bond_order": 0.81, "charge": -1.04, "hydrogen_bonds_accepted": 0, "angle_from_the_leaving_atom": 87}, {"atoms": "Si2–N3", "group": "NH₂", "length_ang": 1.731, "bond_order": 0.79, "charge": -1.05, "hydrogen_bonds_accepted": 0, "angle_from_the_leaving_atom": 87}, {"atoms": "Si2–N4", "group": "NH₂", "length_ang": 1.786, "bond_order": 0.67, "charge": -0.98, "hydrogen_bonds_accepted": 1, "angle_from_the_leaving_atom": 88}, {"atoms": "Si2–O6", "group": "OH", "length_ang": 1.785, "bond_order": 0.53, "charge": -0.86, "hydrogen_bonds_accepted": 1, "angle_from_the_leaving_atom": 177}], "other_changing_bonds": [{"atoms": "N4–H21", "length_ang": 1.577, "bond_order": 0.22}, {"atoms": "O6–H17", "length_ang": 1.484, "bond_order": 0.22}, {"atoms": "O7–H21", "length_ang": 1.056, "bond_order": 0.62}, {"atoms": "O7–H23", "length_ang": 1.269, "bond_order": 0.37}, {"atoms": "O8–H17", "length_ang": 1.048, "bond_order": 0.62}, {"atoms": "O8–H23", "length_ang": 1.16, "bond_order": 0.47}]}, "intermediate 2", "saddle 3", "the products' complex"], "barrier_at_25_C_kJ_per_mol": {"ωB97M-V": 34.6, "PBE0-D3(BJ)": 36.3, "r²SCAN-D4": 37.9, "LC-ωPBE-D3(BJ)": 39.0, "CCSD(T)": 39.3, "ωB97M-V in C-PCM": 30.4}}, "other_minima": [{"point": "intermediate 4", "what": "an adduct", "molecules": "SiH₁₁N₄O⁺ + 2 H₂O", "free_energy_at_25_C_kJ_per_mol": {"ωB97M-V": -102.7, "PBE0-D3(BJ)": -105.1, "r²SCAN-D4": -108.2, "LC-ωPBE-D3(BJ)": -106.8, "CCSD(T)": -105.5, "ωB97M-V in C-PCM": -108.9}, "energy_without_thermal_terms_by_ωB97M-V_kJ_per_mol": -180.1, "note": "It's the same molecule as intermediate 2, but for its conformer and any protons away from the centre, with a like group named as the one that leaves. So no saddle need be crossed between them.", "centre": "Si2", "centre's_charge": 1.75, "centre's_neighbours": [{"atoms": "Si2–N5", "group": "NH₂, which leaves", "length_ang": 1.751, "bond_order": 0.74, "charge": -1.01, "hydrogen_bonds_accepted": 1}, {"atoms": "Si2–N1", "group": "NH₃", "length_ang": 1.971, "bond_order": 0.44, "charge": -0.76, "hydrogen_bonds_accepted": 0, "angle_from_the_leaving_atom": 91}, {"atoms": "Si2–N3", "group": "NH₃", "length_ang": 1.99, "bond_order": 0.43, "charge": -0.76, "hydrogen_bonds_accepted": 0, "angle_from_the_leaving_atom": 89}, {"atoms": "Si2–N4", "group": "NH₂", "length_ang": 1.712, "bond_order": 0.84, "charge": -1.04, "hydrogen_bonds_accepted": 0, "angle_from_the_leaving_atom": 125}, {"atoms": "Si2–O8", "group": "OH", "length_ang": 1.663, "bond_order": 0.72, "charge": -0.95, "hydrogen_bonds_accepted": 0, "angle_from_the_leaving_atom": 115}]}], "net_reaction": {"about": "That bond's reaction with the neutral reagent, between separate molecules in the continuum with no explicit water, each at 1 mol/L but for water, which is pure. Against eight measured equilibria, ωB97M-V's net reactions are 28 kJ/mol (109%) too favourable for the four in which HF replaces a borate's OH, and 6 (47%) off on average for the rest.", "smiles": "N[Si](N)(N)N + O >> N + N[Si](N)(N)O", "free_energy_at_25_C_kJ_per_mol": {"ωB97M-V": -51.2, "PBE0-D3(BJ)": -48.8, "r²SCAN-D4": -53.6, "LC-ωPBE-D3(BJ)": -48.7, "CCSD(T)": -50.5, "ωB97M-V in C-PCM": -54.9}, "energy_without_thermal_terms_by_ωB97M-V_kJ_per_mol": -41.9}, "other_saddles_or_held_points": {"about": "These are the structures' own B3LYP-D4 energies, with no thermal terms, above the reactants' complex. None is on the paths above.", "list": [{"between": ["intermediate 4", "an adduct"], "is_a_saddle": true, "energy_kJ_per_mol": -10.0, "changing_bonds_ang": ["N–H 1.10", "O–H 1.55", "O–H 1.22", "O–H 1.21", "O–H 1.55", "O–H 1.02"]}, {"between": ["intermediate 2", "an adduct"], "is_a_saddle": true, "energy_kJ_per_mol": -9.6, "changing_bonds_ang": ["N–H 1.10", "O–H 1.22", "O–H 1.53", "O–H 1.03", "O–H 1.22", "O–H 1.55"]}, {"between": ["the products' complex", "an adduct"], "is_a_saddle": true, "energy_kJ_per_mol": -5.1, "changing_bonds_ang": ["Si–N 2.94"]}, {"between": ["intermediate 4", "intermediate 1"], "is_a_saddle": true, "energy_kJ_per_mol": 34.1, "changing_bonds_ang": ["N–H 1.58", "O–H 1.48", "O–H 1.05", "O–H 1.16", "O–H 1.27", "O–H 1.06"]}]}, "starts_in_the_search": 10332, "series": ["Si–NH₂, with NH₂ or OH on the centre, in which what changes is the number of OH groups on the centre", "Si–NH₂, with NH₂ or F on the centre, in which what changes is the number of F groups on the centre", "Si–NH₂, with NH₂ or NHSiH₃ on the centre, in which what changes is the number of NHSiH₃ groups on the centre", "Si(NH₂)₃ bound to N, in which what changes is the group that leaves", "Si(NH₂)₃–NH₂ with each etchant"], "structures_ang": {"the separate cluster": ["N -1.198 -1.166 0.421", "Si 0.000 -0.001 -0.001", "N 0.064 1.573 0.702", "N -0.334 0.322 -1.661", "N 1.466 -0.730 0.536", "H -1.166 -1.616 1.333", "H -2.162 -1.032 0.125", "H -0.646 2.262 0.464", "H 0.356 1.682 1.670", "H -0.529 -0.448 -2.296", "H 0.169 1.063 -2.143", "H 2.333 -0.197 0.517", "H 1.647 -1.711 0.332"], "the reactants' complex": ["N -1.752 -0.480 0.572", "Si -0.180 -1.174 0.607", "N 0.290 -1.501 -0.988", "N 0.302 -2.441 1.620", "N 0.781 0.238 1.307", "O 0.646 2.454 -0.446", "O -1.866 1.771 -1.187", "O 2.258 0.606 -1.844", "H -2.093 -0.045 1.432", "H -2.494 -1.076 0.199", "H -0.323 -1.261 -1.766", "H 0.864 -2.314 -1.201", "H 0.099 -3.407 1.369", "H 0.358 -2.329 2.631", "H 1.778 0.007 1.402", "H 0.460 0.504 2.249", "H -0.280 2.340 -0.782", "H 0.730 1.107 0.719", "H 0.721 3.372 -0.146", "H -1.865 0.956 -0.622", "H -1.926 1.446 -2.099", "H 1.810 1.372 -1.428", "H 1.682 -0.145 -1.593"], "saddle 1": ["N -0.437 -0.740 -1.165", "Si -0.506 -0.671 0.560", "N -2.405 -0.471 0.630", "N -0.328 -2.163 1.368", "N -0.199 0.728 1.471", "O 0.134 1.859 -2.138", "O 2.526 1.758 -0.807", "O 1.839 -0.645 0.238", "H 0.388 -1.175 -1.576", "H -1.268 -1.062 -1.660", "H -2.741 -0.421 1.599", "H -2.886 -1.272 0.205", "H 0.053 -2.961 0.864", "H -0.023 -2.171 2.340", "H 0.731 1.108 1.607", "H -0.926 1.404 1.692", "H -0.158 0.971 -1.797", "H -0.485 2.495 -1.749", "H -2.753 0.371 0.154", "H 3.249 1.744 -1.452", "H 1.701 1.892 -1.339", "H 2.182 0.220 -0.115", "H 2.312 -0.799 1.070"], "intermediate 1": ["N -0.444 -0.528 -1.227", "Si -0.319 -0.603 0.522", "N -2.270 -0.630 0.723", "N -0.174 -2.137 1.288", "N -0.233 0.905 1.345", "O 0.180 2.018 -2.132", "O 2.554 1.463 -0.962", "O 1.611 -0.589 0.279", "H 0.291 -1.021 -1.735", "H -1.336 -0.804 -1.637", "H -2.564 -0.626 1.706", "H -2.695 -1.462 0.299", "H 0.726 -2.559 1.498", "H -0.905 -2.516 1.883", "H 0.652 1.312 1.633", "H -1.006 1.284 1.884", "H -0.147 1.130 -1.796", "H -0.316 2.680 -1.627", "H -2.719 0.182 0.285", "H 3.206 1.236 -1.643", "H 1.749 1.781 -1.454", "H 2.021 0.208 -0.217", "H 2.140 -0.724 1.082"], "saddle 2": ["N 0.329 -1.657 -0.023", "Si 0.838 -0.005 0.055", "N 1.393 -0.390 1.989", "N 2.453 0.532 -0.224", "N -0.383 1.136 0.692", "O -2.145 -0.024 -2.124", "O 0.295 0.364 -1.606", "O -2.781 0.204 0.198", "H 0.602 -2.372 0.645", "H 0.048 -2.066 -0.909", "H 1.765 0.438 2.464", "H 2.121 -1.108 2.047", "H 2.728 0.985 -1.091", "H 3.197 0.545 0.466", "H -0.279 1.422 1.666", "H -0.429 1.995 0.140", "H 0.610 -0.725 2.559", "H -2.558 0.057 -1.045", "H -2.280 -0.930 -2.447", "H -1.114 0.109 -1.986", "H 0.861 -0.009 -2.297", "H -1.843 0.586 0.499", "H -3.430 0.913 0.333"], "intermediate 2": ["N -0.794 -2.133 0.811", "Si 0.433 -0.759 0.108", "N -0.623 -0.475 -1.259", "N 1.722 -1.885 0.141", "N 1.672 0.629 -0.595", "O -0.175 2.846 0.995", "O 0.106 0.147 1.465", "O -1.951 1.990 -0.903", "H -0.510 -2.444 1.746", "H -0.857 -2.974 0.227", "H -1.340 -1.171 -1.463", "H -0.183 -0.217 -2.142", "H 1.623 -2.854 0.427", "H 2.671 -1.676 -0.154", "H 1.205 1.527 -0.759", "H 2.432 0.821 0.066", "H -0.605 3.327 1.717", "H -0.891 2.663 0.336", "H 2.117 0.366 -1.481", "H -1.747 -1.769 0.911", "H 0.083 1.129 1.378", "H -1.545 1.084 -1.012", "H -2.843 1.827 -0.560"], "saddle 3": ["N -0.516 0.977 -1.715", "Si 0.670 0.405 -0.397", "N 0.265 -1.259 -0.446", "N 0.147 1.230 0.986", "N 2.640 -0.567 1.234", "O -3.171 0.455 -0.829", "O 1.998 1.057 -1.106", "O -2.292 -1.573 0.806", "H -0.420 1.985 -1.884", "H -0.376 0.519 -2.624", "H 0.005 -1.656 -1.350", "H 0.871 -1.913 0.045", "H -0.462 0.767 1.658", "H 0.764 1.895 1.446", "H 3.333 -1.236 0.887", "H 2.125 -1.044 1.978", "H -2.963 -0.246 -0.163", "H -3.521 1.198 -0.315", "H 3.165 0.183 1.693", "H -1.513 0.816 -1.436", "H 2.839 0.866 -0.665", "H -2.217 -1.356 1.748", "H -1.370 -1.503 0.451"], "the products' complex": ["N 1.549 -1.177 -1.435", "Si 0.895 -0.166 -0.220", "N 1.447 1.428 -1.241", "N 0.378 -1.746 0.830", "N -2.804 -0.921 0.632", "O -1.185 3.003 0.470", "O 1.789 0.299 1.116", "O -0.656 0.410 -0.270", "H 1.971 -0.836 -2.293", "H 1.523 -2.192 -1.407", "H 1.173 2.296 -0.769", "H 2.457 1.488 -1.408", "H 1.194 -2.308 1.091", "H -0.082 -1.484 1.708", "H -3.644 -0.387 0.393", "H -2.928 -1.853 0.227", "H -0.882 3.081 1.386", "H 0.995 1.454 -2.161", "H -1.003 2.063 0.227", "H -1.444 -0.132 0.082", "H -2.815 -1.041 1.648", "H -0.266 -2.373 0.336", "H 2.338 1.093 1.061"], "saddle 4": ["N 2.058 -0.791 -1.329", "Si 0.931 -0.318 -0.139", "N 0.589 1.373 -0.065", "N -0.101 -1.530 0.454", "N 2.051 -0.319 1.410", "O -0.695 -0.148 -1.854", "O -3.128 0.337 -0.744", "O -1.891 1.760 1.242", "H 2.072 -1.760 -1.643", "H 2.265 -0.159 -2.099", "H 0.284 1.818 -0.930", "H 1.268 1.975 0.400", "H -0.962 -1.794 -0.014", "H -0.094 -1.817 1.429", "H 2.448 -1.249 1.586", "H 1.571 -0.036 2.273", "H -0.715 -0.941 -2.410", "H 2.853 0.313 1.299", "H -1.622 -0.031 -1.514", "H -2.780 0.822 0.047", "H -3.542 -0.464 -0.389", "H -0.978 1.619 0.874", "H -1.881 1.340 2.116"], "intermediate 3": ["N -2.060 -0.890 1.141", "Si -0.723 -0.469 0.143", "N 0.583 -1.545 -0.167", "N -0.608 1.162 -0.495", "N -1.663 -1.103 -1.456", "O 1.998 1.666 -1.307", "O 0.191 0.190 1.729", "O 2.517 1.225 1.313", "H -2.024 -0.822 2.154", "H -2.763 -1.561 0.844", "H 0.685 -2.053 -1.041", "H 1.464 -1.487 0.334", "H -1.237 1.404 -1.260", "H -0.672 1.908 0.199", "H -1.142 -0.917 -2.320", "H -1.831 -2.115 -1.434", "H 1.038 1.448 -1.111", "H 2.317 0.937 -1.861", "H -2.581 -0.660 -1.569", "H 0.278 -0.447 2.458", "H 1.113 0.618 1.602", "H 2.655 2.072 1.763", "H 2.465 1.440 0.343"], "saddle 5": ["N 1.702 0.964 1.574", "Si 0.623 0.427 0.335", "N 1.079 0.057 -1.293", "N -1.135 0.474 0.646", "N 0.490 2.382 -0.269", "O 0.656 -1.279 0.860", "O -2.377 -1.101 -1.042", "O -0.879 -2.872 -0.358", "H 2.165 1.868 1.574", "H 2.176 0.302 2.181", "H 1.400 0.747 -1.966", "H 1.407 -0.873 -1.534", "H -1.568 1.395 0.708", "H -1.390 -0.028 1.500", "H -0.180 2.509 -1.033", "H 0.194 3.007 0.487", "H -0.208 -2.277 0.184", "H 1.386 2.744 -0.609", "H 1.547 -1.654 0.920", "H -2.202 -0.843 -1.962", "H -1.918 -0.374 -0.429", "H -1.314 -3.473 0.270", "H -1.654 -2.100 -0.744"], "intermediate 4": ["N -0.314 -2.385 -0.522", "Si 0.322 -0.523 -0.646", "N 0.959 1.357 -0.779", "N 1.245 -0.925 -2.030", "N 0.904 -0.579 1.004", "O -0.902 0.868 2.619", "O -1.968 2.247 0.519", "O -1.264 -0.052 -0.824", "H 0.435 -3.079 -0.425", "H -0.857 -2.650 -1.351", "H 1.979 1.447 -0.727", "H 0.675 1.787 -1.665", "H -0.942 -2.513 0.278", "H 1.828 -0.269 -2.540", "H -0.252 0.331 2.083", "H 1.008 -1.493 1.444", "H 0.577 1.954 -0.038", "H -1.651 1.846 1.369", "H -0.358 1.367 3.247", "H 1.741 -0.036 1.219", "H -2.926 2.349 0.625", "H -1.546 0.811 -0.440", "H 1.307 -1.861 -2.421"]}, "run_times": ["search by a learned potential (OrbMol-v2) plus a model of solvation, 4 runs (10 to 23 atoms): 99 to 1,163 s each on 16 vCPUs (AMD EPYC, Intel Xeon).", "convergence of saddles, with the descents to their ends, by B3LYP-D4 in C-PCM water, in PySCF, 10 runs (23 atoms): 210 to 414 s each on 8 vCPUs (AMD EPYC, Intel Xeon).", "relaxation of the lowest candidates by B3LYP-D4 in C-PCM water, in PySCF, 6 runs (23 atoms): 165 to 294 s each on 8 vCPUs (AMD EPYC, Intel Xeon).", "vibrations by B3LYP-D4 in C-PCM water, in PySCF, 11 runs (23 atoms): 273 to 567 s each on 16 vCPUs (AMD EPYC, Intel Xeon).", "def2-TZVPD single points in PySCF, in four functionals in SMD water, and in ωB97M-V also in C-PCM and a vacuum, 21 runs (3 to 23 atoms): 14 to 543 s each on 4 vCPUs (AMD EPYC, Intel Xeon).", "relaxation of the lowest candidates by B3LYP-D4 in C-PCM water, in PySCF, 5 runs (3 to 13 atoms): 17 to 146 s each on 4 vCPUs (AMD EPYC, Intel Xeon).", "vibrations by B3LYP-D4 in C-PCM water, in PySCF, 5 runs (3 to 13 atoms): 7 to 191 s each on 4 vCPUs (AMD EPYC).", "search by a learned potential (OrbMol-v2) plus a model of solvation, 2 runs (3 to 4 atoms): 10 to 14 s each on 4 vCPUs (AMD EPYC)."]}